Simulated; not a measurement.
{"formula": "Zr3RhIrAuZn3", "space_group": "P-6", "property": "relaxed structure and formation energy", "method": {"name": "r²SCAN", "program": "dft", "known_error": "On alloys and other crystals with few anions or none in our tests, it missed measured formation enthalpies by 0.05 eV per atom and volumes by 1.5% on average. Its competing phases and elements may have used any of our builds. Put on one zero, their energies agreed within 0.13 meV per atom in nine of ten, but about one magnetic run in fifty ended in another state."}, "notes": ["A learned potential took the relaxation's first steps, and DFT finished it. No distortion of lower symmetry was looked for, except any that an order of spins or orbitals brings, so the crystal may be unstable against one.", "The values with spin–orbit coupling rest on a further run, with no atom moved. All the others leave it out.", "The hull is built from a list of measured and predicted phases of these elements, in the same method. Most of those were relaxed by a learned potential and then loosely by DFT, which in a few left the potential's cell as it was.", "In our tests the cohesive energies of 22 transition metals missed by 0.4 eV per atom on average, and a compound carries its elements' errors in proportion.", "The states at the Fermi level are averaged over about 0.1 eV.", "Our list of phases has no other structure of this formula, so none was compared."], "structure": {"cell": {"a": 7.301, "c": 3.361}, "sites": [["Zr", "3j", 0.0719, 0.3349, 0], ["Rh", "1b", 0, 0, 0.5], ["Ir", "1d", "1/3", "2/3", 0.5], ["Au", "1e", "2/3", "1/3", 0], ["Zn", "3k", 0.3916, 0.332, 0.5]], "relaxed_in": "r²SCAN", "before_relaxation": {"source": "a calculated one from the Open Quantum Materials Database", "space_group": "P-6", "cell": {"a": 7.335, "c": 3.39}, "sites": [["Zr", "3j", 0.0731, 0.3353, 0], ["Rh", "1b", 0, 0, 0.5], ["Ir", "1d", "1/3", "2/3", 0.5], ["Au", "1e", "2/3", "1/3", 0], ["Zn", "3k", 0.3912, 0.3316, 0.5]]}}, "values": {"formation_energy_eV_per_atom": -0.682, "energy_above_hull_meV_per_atom": 12, "cohesive_energy_eV_per_atom": 4.85, "band_gap_eV": 0.0, "states_at_fermi_level_per_eV_per_atom": 0.55, "unenhanced_sommerfeld_coefficient_mJ_per_K2_per_mol_of_atoms": 1.3, "density_g_per_cm3": 10.29, "volume_Å3_per_atom": 17.24, "magnetic_order": "none", "formation_energy_with_spin_orbit_eV_per_atom": -0.691, "band_gap_with_spin_orbit_eV": 0.0, "states_at_fermi_level_with_spin_orbit_per_eV_per_atom": 0.57, "dimensions_of_bonding": 3, "is_polar": false, "nearest_neighbours_Å": {"Au–Zn": 2.61, "Rh–Zn": 2.67, "Ir–Zn": 2.68, "Zr–Ir": 2.78}, "neighbours": {"Zr": "2 Ir at 2.78 Å, 2 Rh at 2.79 Å, 6 Zn (2 at 2.89, 2 at 3.10 and 2 at 3.11 Å), 1 Au at 2.95 Å and 2 Zr at 3.36 Å", "Rh": "3 Zn at 2.67 Å and 6 Zr at 2.79 Å", "Ir": "3 Zn at 2.68 Å and 6 Zr at 2.78 Å", "Au": "6 Zn at 2.61 Å and 3 Zr at 2.95 Å", "Zn": "2 Au at 2.61 Å, 1 Rh at 2.67 Å, 1 Ir at 2.68 Å and 6 Zr (2 at 2.89, 2 at 3.10 and 2 at 3.11 Å)"}, "shortest_distances_of_other_pairs_Å": {"Rh–Rh": 3.36, "Ir–Ir": 3.36, "Au–Au": 3.36, "Zn–Zn": 3.36}, "lowest_mixture_of_other_formulas": [{"formula": "ZrAuZn", "space_group": "P6_3/mmc", "share_of_atoms": 0.333, "formation_energy_eV_per_atom": -0.536, "structure_is_from": "Alexandria"}, {"formula": "ZrIrZn", "space_group": "Cmcm", "share_of_atoms": 0.333, "formation_energy_eV_per_atom": -0.81, "structure_is_from": "Alexandria"}, {"formula": "ZrRhZn", "space_group": "Cmcm", "share_of_atoms": 0.333, "formation_energy_eV_per_atom": -0.735, "structure_is_from": "Alexandria"}], "energy_above_that_mixture_meV_per_atom": 12}, "notes_on_the_results": {"notes": ["The formation energy is relative to ω-Zr (lower in r²SCAN than its usual form), fcc Rh, fcc Ir, fcc Au and hcp Zn.", "No lower state came from starting with parallel or opposed spins."]}, "run_times": {"relaxation_and_ground_state": ["The learned potential PET-MAD, first guess at the structure, which DFT may not use (9 atoms): 12 s on 4 vCPUs (AMD EPYC).", "r²SCAN single point, 9 runs (9 atoms): from 12 s (275 k-points, light settings) to 23 s (275 k-points, spin-polarised, light settings) on 4 vCPUs (AMD EPYC), summing to 2.6 min.", "r²SCAN single point, 5 runs (spin-polarised, light settings): from 12 s (9 atoms, 275 k-points) to 46 s (18 atoms, 216 k-points) on 16 vCPUs, summing to 2.4 min.", "r²SCAN relaxation (9 atoms, 275 k-points, 4 steps): 10 s on 16 vCPUs (AMD EPYC).", "r²SCAN single point with band energies (9 atoms, 432 k-points, bands at 181 k-points): 14 s on 16 vCPUs (AMD EPYC).", "r²SCAN single point with density of states (9 atoms, 144 k-points, 1,152-point k-mesh for the density of states): 19 s on 4 vCPUs (AMD EPYC).", "r²SCAN+SOC single point with density of states (9 atoms, 144 k-points, 1,152-point k-mesh for the density of states): 27 s on 16 vCPUs (AMD EPYC).", "Together these used 64 vCPU-minutes."]}}